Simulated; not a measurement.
{"formula": "Rb2MgF4", "space_group": "I4/mmm", "property": "effective masses", "method": {"name": "r²SCAN without spin–orbit coupling or phonons, as the bare bands' conductivity masses, averaged over each edge's carriers at 300 K", "program": "The DFT code and BoltzTraP2 26.3.1", "known_error": "We have no test on bands as narrow as its holes', whose masses depend strongly on the functional, and whose real carriers often hop as small polarons, while in our tests the electrons' masses of 12 semiconductors were 8% off HSE06's."}, "notes": ["A carrier's mass is the harmonic mean over directions.", "The distance to the next band is the least at one k-point, among the states within 0.1 eV of the edge.", "Coordinates of k are in the reciprocal axes of the conventional cell.", "The remaining notes are on the crystal's structure and ground state.", "The gap of a halide in r²SCAN is typically 25 to 35% too narrow, by our tests."], "values": {"electron_mass_mₑ": 0.52, "electron_masses_by_direction_mₑ": {"in the ab plane": 0.51, "along c": 0.55}, "electron_density_of_states_mass_mₑ": 0.52, "effective_density_of_conduction_states_at_300_K_per_cm3": 9.3e+18, "conduction_bottom_at": "Γ", "distance_to_the_next_conduction_band_eV": 1.82, "hole_mass_mₑ": 11, "hole_masses_by_direction_mₑ": {"in the ab plane": 8.3, "along c": 28}, "hole_density_of_states_mass_mₑ": 16, "effective_density_of_valence_states_at_300_K_per_cm3": 1.6e+21, "valence_top_at": "zone-boundary point k = (0.5, 0.5, 0)", "distance_to_the_next_valence_band_eV": 0.0}, "structure": {"cell": {"a": 4.052, "c": 13.791}, "sites": [["Rb", "4e", 0, 0, 0.3513], ["Mg", "2a", 0, 0, 0], ["F", "4c", 0, 0.5, 0], ["F", "4e", 0, 0, 0.1446]], "relaxed_in": "r²SCAN", "starting_structure": "a calculated one from the Materials Project"}, "ground_state": {"method": "r²SCAN", "program": "dft", "energy_above_hull_meV_per_atom": 0, "magnetic_order": "none"}, "run_times": {"this_property": ["r²SCAN single point with band energies, 4 runs (7 atoms, 72 k-points): from 4 s (bands at 1 k-point) to 8 s (bands at 234 k-points) on 4 vCPUs (AMD EPYC), summing to 24 s.", "r²SCAN single point with band energies, 2 runs (7 atoms, 72 k-points, bands at 320 k-points): 8 s each on 16 vCPUs (AMD EPYC).", "BoltzTraP2, band interpolation and Boltzmann transport (7 atoms, 6 bands, 491 irreducible k-points): 8 s on 4 vCPUs (Intel Xeon).", "Together these used 6.4 vCPU-minutes."]}}